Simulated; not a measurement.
{"material": "amorphous ZrSiO₄", "defect": "P in place of Si", "method": "These results are calculated by density functional theory, in the hybrid HSE06 unless a key names another functional. The film is modelled by 6 periodic cells, with no surface, which were chosen from 8 for a low energy, a wide gap and few dangling bonds. First the learned potential PET-MAD-S 1.6 quenched them from the melt at about 70 K/ps, with springs to keep hot anions from pairing. r²SCAN then aged each by keeping whichever of over 100 local disturbances lowered it, and r²SCAN+rVV10 relaxed it to zero stress. Plain r²SCAN then relaxed its atoms once more. Each site is a random Si atom of a cell. The film only relaxes about the defect, and isn't melted or annealed with it, so an impurity that was there during growth may be bonded otherwise. Our plane-wave PAW DFT code relaxed each charge at fixed volume and spin, first in r²SCAN (500 eV) from distorted starts and from the neighbouring charges' structures, and then in HSE06 (450 eV) from the best of those, at Γ. Spin–orbit coupling and zero-point motion are left out. Charged cells have Kumagai and Oba's correction, and vertical levels that of Gake et al., both in our own code, with the film's dielectric constants from perturbation theory in r²SCAN, at Γ in one to three of its cells.", "known_error": "In our tests, mostly on vacancies, H and main-group guests in oxides and nitrides, a site's thermodynamic level in HSE06 moved by 0.05 eV in VASP at the same structures (root mean square), by 0.2 in a cell four times as large, and by 0.2 with 60% more starts, which moved a mean of six sites by 0.1. Most hardly moved, and a few by 1 eV or more. Those starts moved HSE06's vertical levels by 0.4 eV, and formation energies in both HSE06 and r²SCAN by 0.2, apart from two sites in Si₃N₄. Where we compared them, HSE06's gaps of such cells lay from about 1.5 eV under measured ones (SiO₂ and AlN) to about 1 over (Nb₂O₅), so whether a level near an edge is in a real film's gap isn't settled.", "check_against_measurements": "In HSE06, eleven vertical levels in amorphous oxides were 0.9 eV from measured absorption, photoemission and detrapping energies (root mean square), which misses our bar of 0.6, though an absorption also has the attraction that these leave out. The error in a change was 1.2 eV, against 2.1 for predicting none. HSE06's thermodynamic levels in two silicate glasses failed against redox potentials in melts: under 80% of pairs were in order, and changes were worse than predicting none. A melt compensates each charge and these cells don't, and the errors follow the defect's charge, by about 1 eV for each unit.", "definitions": "A level is the Fermi level at which two relaxed charges are equal in energy, whatever barrier lies between them. A vertical level keeps the atoms of its first charge, and has no attraction between electron and hole. Each method's edges are its own highest filled and lowest empty levels of the same cell with nothing added. They can be tail states, and they and the film's own traps can lie on the miscoordinated atoms that a fast quench leaves. U is the level at which a charge gains an electron less that at which it loses one. It is given only at sites where every carrier is on or beside the defect, and the spin on the P changes in both steps with no bond between anions made or broken, so its mean needn't be the difference of the mean levels. A carrier counts as spread if under about half of it lies in a sphere of 15 atoms' volume. So small a cell can't hold a shallow, hydrogen-like state. A state with no unpaired electron is spin-restricted. Each method has its own state of each charge, which is the lowest that it found, except that one with a spread carrier has to be 0.7 eV lower to count, and one with a carrier trapped elsewhere 0.5 eV. Charges that weren't tried can be lower, as the film itself can trap further carriers. A bond is any contact within 0.45 Å of the covalent radii's sum that no third atom bridges at over 80°. Formation energies have the Fermi level at the method's own valence edge, and exchange atoms with black P and Si. They leave out what the glass itself gained, where undoing the defect shows a gain. If the P held all the change, its formal valence would be the charge plus 4. An atom's spin or share is that in its Voronoi cell.", "charges_tried": ["+1", "0", "−1"], "site": "2 of 6", "place_angstrom": [6.42, 5.31, 2.64], "bonds_of_the_Si_that_was_there_in_r2scan": "O at 1.62, O at 1.62, O at 1.63, O at 1.66 Å", "the_host_cells_atoms_by_number_of_bonds_in_r2scan": {"O": {"2": 32, "3": 39, "4": 1}, "Si": {"4": 18}, "Zr": {"5": 3, "6": 7, "7": 8}}, "structure_before_relaxing_made_from_the_r2scan_host": {"lattice_angstrom": [[11.028, 0.114, 0.381], [0.112, 11.26, 0.017], [0.367, 0.01, 11.612]], "positions_angstrom": {"O1": [5.9, 6.84, 2.68], "O2": [11.51, 11.15, 10.94], "O3": [-0.08, 6.08, 7.48], "O4": [7.45, 10.49, 5.19], "O5": [1.99, 9.55, 8.91], "O6": [4.42, 2.88, 4.65], "O7": [8.17, 1.47, 6.29], "O8": [6.18, 8.03, 11.2], "O9": [11.1, 9.07, 1.96], "O10": [3.85, 5.33, 5.72], "O11": [1.14, 10.84, 6.61], "O12": [5.14, 4.31, 2.47], "O13": [6.89, -0.25, 10.3], "O14": [5.23, 5.64, 10.82], "O15": [6.33, 10.91, 7.71], "O16": [4.76, 4.67, 8.41], "O17": [9.39, 10.22, 3.48], "O18": [1.28, 6.15, 5.4], "O19": [2.7, 10.31, 11.41], "O20": [9.18, 3.65, 7.45], "O21": [5.06, 1.32, 9.52], "O22": [7.92, 8.37, 1.56], "O23": [2.5, 5.04, 3.43], "O24": [4.96, 10.0, 1.11], "O25": [2.21, 4.19, 0.99], "O26": [0.69, 2.37, -0.25], "O27": [0.73, 9.95, 4.07], "O28": [0.64, 6.53, 1.48], "O29": [8.57, 1.56, 2.5], "O30": [10.12, 5.06, 4.32], "O31": [0.73, 7.97, 10.87], "O32": [3.21, 3.15, 10.12], "O33": [4.71, 0.4, 5.49], "O34": [3.58, 7.67, 10.35], "O35": [8.69, 6.06, 6.06], "O36": [5.48, 9.4, 3.85], "O37": [2.67, 9.38, 2.21], "O38": [9.8, 10.63, 6.08], "O39": [6.49, 1.42, 3.72], "O40": [2.38, 7.22, 7.5], "O41": [5.49, 8.11, 7.44], "O42": [6.31, 1.74, 0.93], "O43": [1.35, 2.84, 3.07], "O44": [0.28, 8.41, 6.22], "O45": [6.96, 8.01, 5.37], "O46": [8.93, 7.3, 3.62], "O47": [3.3, 7.43, 4.28], "O48": [8.22, 8.9, 7.86], "O49": [6.65, 3.68, 10.05], "O50": [3.56, 2.24, 7.54], "O51": [9.72, -0.35, 8.96], "O52": [9.34, 9.4, 11.16], "O53": [7.37, 5.11, 3.98], "O54": [0.77, 3.35, 5.64], "O55": [2.47, 0.75, 9.19], "O56": [6.58, 3.38, 6.86], "O57": [9.16, 0.73, 11.39], "O58": [6.99, 6.0, 8.78], "O59": [2.14, 1.23, 4.93], "O60": [10.07, 3.92, 1.77], "O61": [9.07, 3.21, 11.47], "O62": [11.26, 11.65, 2.22], "O63": [9.76, 5.94, 11.79], "O64": [7.19, 10.71, 2.08], "O65": [4.05, 1.13, 2.92], "O66": [3.71, 9.79, 6.68], "O67": [3.67, 7.16, 1.07], "O68": [7.88, 1.68, 8.68], "O69": [7.44, 4.88, 1.45], "O70": [4.62, 10.0, 9.46], "O71": [3.1, 1.89, 0.81], "O72": [10.48, 1.61, 4.68], "Si73": [2.78, 5.98, 4.74], "Si74": [9.98, 10.76, 10.54], "Si75": [8.7, 5.94, 4.43], "Si76": [4.84, 7.13, 11.24], "Si77": [7.92, 2.66, 7.37], "Si78": [7.03, 1.06, 2.18], "Si79": [4.93, 1.39, 4.27], "Si80": [2.52, 2.94, 11.58], "Si81": [0.9, 2.18, 4.51], "Si82": [8.86, 4.54, 0.78], "Si83": [5.93, 5.01, 9.49], "Si84": [1.97, 10.68, 10.0], "Si85": [0.98, 7.07, 6.77], "Si86": [5.77, 11.04, 9.24], "Si87": [3.6, 1.94, 9.15], "Si88": [0.27, 9.91, 5.64], "Si89": [10.96, 10.26, 3.03], "Zr90": [4.66, 3.81, 6.65], "Zr91": [7.49, 2.06, 10.69], "Zr92": [2.79, 0.36, 6.58], "Zr93": [4.33, 8.17, 2.81], "Zr94": [1.81, 8.16, 0.52], "Zr95": [3.41, 11.06, 1.43], "Zr96": [10.44, 4.83, 6.52], "Zr97": [10.13, 1.74, 1.04], "Zr98": [8.72, 0.71, 4.54], "Zr99": [6.85, 9.54, 0.31], "Zr100": [3.47, 3.27, 2.59], "Zr101": [7.64, 8.94, 3.62], "Zr102": [0.59, 4.82, 2.38], "Zr103": [3.64, 8.48, 8.39], "Zr104": [9.83, 7.77, 0.8], "Zr105": [5.68, 9.64, 5.95], "Zr106": [8.45, 10.87, 7.6], "Zr107": [7.38, 7.28, 7.28], "P108": [6.42, 5.31, 2.64]}}, "gap_in_hse06_ev": 5.5, "gap_in_r2scan_ev": 4.24, "levels": [{"charges": "+1/0", "above_valence_edge_in_hse06_ev": 4.49, "below_conduction_edge_in_hse06_ev": 1.01, "above_valence_edge_in_r2scan_ev": 3.68, "notes_on_hse06": ["Here a carrier lies mainly on the film's atoms beyond the defect's first neighbours at charge 0, in a trap that the film has anyway or that the defect made."]}, {"charges": "0/−1", "above_valence_edge_in_hse06_ev": 4.11, "below_conduction_edge_in_hse06_ev": 1.38, "above_valence_edge_in_r2scan_ev": 3.19, "notes_on_hse06": ["Here a carrier lies mainly on the film's atoms beyond the defect's first neighbours at charge 0, in a trap that the film has anyway or that the defect made."]}, {"charges": "+1/−1", "above_valence_edge_in_hse06_ev": 4.3, "below_conduction_edge_in_hse06_ev": 1.2, "above_valence_edge_in_r2scan_ev": 3.43}], "vertical_levels": [{"from_charge": "−1", "to_charge": "0", "above_valence_edge_in_hse06_ev": 0.9, "below_conduction_edge_in_hse06_ev": 4.59}], "states_in_hse06": [{"charge": "+1", "unpaired_electrons": 0, "lowest_of_the_charges_tried_at_fermi_levels": "below 4.30 eV", "formation_energy_in_r2scan_ev": -0.27, "correction_included_in_hse06_ev": 0.16, "bonds_of_the_added_P": "O at 1.51, O at 1.52, O at 1.55, O at 1.58 Å", "unpaired_electrons_tried_in_either_method": [0], "starts": {"HSE06": 1, "r²SCAN": 7}, "largest_force_ev_per_angstrom": 0.012, "relaxed_positions_of_atoms_that_moved_over_0.15_angstrom": {"O1": [5.91, 6.69, 2.62], "O12": [5.28, 4.28, 2.57]}}, {"charge": "0", "unpaired_electrons": 1, "carriers": "some trapped elsewhere in the film", "formation_energy_in_r2scan_ev": 3.41, "bonds_of_the_added_P": "O at 1.49, O at 1.52, O at 1.55, O at 1.58 Å", "atoms_with_most_spin": [{"atom": "Zr100", "spin": 0.72, "from_the_added_atom_angstrom": 3.7, "bonds": "O at 2.19, O at 2.20, O at 2.24, O at 2.27, O at 2.33, O at 2.34, O at 2.40 Å"}], "other_minima": [{"uncorrected_energy_over_this_in_hse06_ev": 1.37, "unpaired_electrons": 1, "carriers": "on or beside the defect"}], "unpaired_electrons_tried_in_either_method": [1], "starts": {"HSE06": 2, "r²SCAN": 13}, "largest_force_ev_per_angstrom": 0.039, "relaxed_positions_of_atoms_that_moved_over_0.15_angstrom": {"O12": [5.32, 4.34, 2.69], "O71": [2.95, 1.81, 0.81]}}, {"charge": "−1", "unpaired_electrons": 0, "carriers": "on or beside the defect", "lowest_of_the_charges_tried_at_fermi_levels": "above 4.30 eV", "formation_energy_in_r2scan_ev": 6.6, "correction_included_in_hse06_ev": 0.11, "bonds_of_the_added_P": "O at 1.60, O at 1.61, O at 1.67 Å", "other_minima": [{"uncorrected_energy_over_this_in_hse06_ev": 0.71, "unpaired_electrons": 2, "carriers": "some trapped elsewhere in the film"}], "unpaired_electrons_tried_in_either_method": [0, 2], "starts": {"HSE06": 2, "r²SCAN": 21}, "largest_force_ev_per_angstrom": 0.033, "relaxed_positions_of_atoms_that_moved_over_0.15_angstrom": {"O1": [6.19, 8.36, 2.33], "O10": [3.78, 5.24, 5.84], "O12": [5.27, 4.17, 2.41], "O22": [8.39, 8.6, 1.57], "O24": [4.91, 10.26, 1.03], "O33": [4.74, 0.65, 5.69], "O35": [8.5, 5.96, 5.99], "O36": [4.82, 9.83, 4.15], "O45": [6.73, 8.06, 5.24], "O47": [3.56, 7.26, 4.23], "O48": [8.18, 8.85, 7.67], "O52": [9.35, 9.26, 10.97], "O53": [7.29, 5.07, 3.79], "O60": [10.19, 3.83, 1.73], "O61": [9.24, 3.08, 11.38], "O66": [3.69, 9.92, 6.81], "O69": [7.52, 4.33, 1.49], "Si82": [8.96, 4.38, 0.75], "Zr93": [4.3, 8.45, 2.88], "Zr99": [6.86, 9.46, 0.52], "Zr104": [9.93, 7.73, 0.68], "Zr107": [7.22, 7.28, 7.16], "P108": [6.48, 5.21, 2.34]}}]}